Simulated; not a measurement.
{"formula": "La2ThSe5", "space_group": "Pnma", "property": "effective masses", "method": {"name": "r²SCAN+rVV10 without spin–orbit coupling or phonons, as the bare bands' conductivity masses, averaged over each edge's carriers at 300 K", "program": "The DFT code and BoltzTraP2 26.3.1", "known_error": "We have no test on the bands of thorium, whose masses depend strongly on the functional."}, "notes": ["A carrier's mass is the harmonic mean over directions.", "The distance to the next band is the least at one k-point, among the states within 0.1 eV of the edge.", "In reality an actinide's 5f bands are much changed by spin–orbit coupling and by correlation, which are left out, so the figures for any edge that is made of them are only a rough guide.", "The remaining notes are on the crystal's structure and ground state.", "The gap in r²SCAN+rVV10 is typically 20 to 30% too narrow, by our tests.", "With spin–orbit coupling a gap in r²SCAN+rVV10 is usually too narrow, so it needn't be nearer the real one than the gap without."], "caution": "The crystal's structure or ground state is in some doubt; see the notes after the results.", "structure": {"cell": {"a": 12.591, "b": 8.671, "c": 7.945}, "sites": [["La", "8d", 0.1772, 0.0003, 0.0257], ["Th", "4c", 0.009, 0.25, 0.5758], ["Se", "4c", 0.0014, 0.25, 0.9586], ["Se", "4c", 0.1872, 0.25, 0.3319], ["Se", "4c", 0.2832, 0.25, 0.8049], ["Se", "8d", 0.0962, 0.5436, 0.6664]], "relaxed_in": "r²SCAN+rVV10", "starting_structure": "a calculated one from the Materials Project"}, "values": {"electron_mass_mₑ": 0.8, "electron_masses_by_direction_mₑ": {"along b": 0.63, "along a": 0.77, "along c": 1.1}, "electron_density_of_states_mass_mₑ": 0.78, "effective_density_of_conduction_states_at_300_K_per_cm3": 1.7e+19, "conduction_bottom_at": "Γ", "distance_to_the_next_conduction_band_eV": 0.27, "hole_mass_mₑ": 0.71, "hole_masses_by_direction_mₑ": {"along c": 0.6, "along a": 0.71, "along b": 0.85}, "hole_density_of_states_mass_mₑ": 0.71, "effective_density_of_valence_states_at_300_K_per_cm3": 1.5e+19, "valence_top_at": "Γ", "distance_to_the_next_valence_band_eV": 0.04}, "ground_state": {"method": "r²SCAN+rVV10", "program": "dft", "energy_above_hull_meV_per_atom": 0, "magnetic_order": "none"}, "notes_on_the_results": {"notes": ["The remaining notes are on the crystal's structure and ground state.", "The ground state's band edges weren't searched for again with spin–orbit coupling, so its gap with that may be too wide."]}, "run_times": {"this_property": ["r²SCAN+rVV10 single point with band energies, 6 runs (32 atoms, 18 k-points): from 26 s (bands at 20 k-points) to 2.8 min (bands at 320 k-points) on 16 vCPUs (AMD EPYC), summing to 12 min.", "BoltzTraP2, band interpolation and Boltzmann transport (32 atoms, 7 bands, 444 irreducible k-points): 7 s on 4 vCPUs (AMD EPYC).", "Together these used 3.1 vCPU-hours."]}}